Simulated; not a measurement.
{"formula": "Ag2PbPuBr8", "space_group": "P-1", "property": "band gap", "method": {"name": "HSE06, without phonons or spin–orbit coupling", "program": "dft", "known_error": "We have no test on such magnets, and in our tests on four magnetic dioxides of actinides HSE06 missed the measured gap by 0.3 eV on average."}, "notes": ["The least direct gap is taken within one spin.", "Spin–orbit coupling, which is left out, may narrow or close this gap.", "In our tests on 186 insulators with lead, it took 0.3 eV off the gap in the median, and up to 1.4.", "HSE06 with spin–orbit coupling isn't set up here for magnets.", "Coordinates of k are in the reciprocal axes of the conventional cell.", "The remaining notes are on the crystal's structure and ground state.", "A partly filled 5f shell has several states in r²SCAN, and a calculation can end in one that is up to 0.1 eV per atom above the lowest, with another gap and another ranking of the magnetic orders.", "r²SCAN puts the filled 5f levels of plutonium too high and the empty ones too low, so the real gap may be much wider than r²SCAN's, as it was by 1.5 to 2 eV in our tests of three dioxides.", "The ground state's two gaps alone don't show whether spin–orbit coupling has inverted the bands.", "r²SCAN+rVV10 can choose the wrong magnetic order, or give one to a crystal that really has none."], "caution": "The crystal's structure or ground state is in some doubt; see the notes after the results.", "structure": {"cell": {"a": 6.735, "b": 6.802, "c": 8.826, "alpha": 70.78, "beta": 90.61, "gamma": 79.14}, "sites": [["Ag", "2i", 0.5185, 0.2833, 0.1973], ["Pb", "1a", 0, 0, 0], ["Pu", "1b", 0, 0, 0.5], ["Br", "2i", 0.0884, 0.2728, 0.2013], ["Br", "2i", 0.13, 0.2323, 0.6723], ["Br", "2i", 0.3782, 0.7595, 0.509], ["Br", "2i", 0.4184, 0.7363, 0.087]], "relaxed_in": "r²SCAN+rVV10", "starting_structure": "a calculated one from the Alexandria database"}, "values": {"band_gap_eV": 0.92, "gap_type": "indirect", "valence_top_at": "zone-boundary point k = (0.5, 0, −0.5)", "conduction_bottom_at": "zone-boundary point k = (0.5, 0, 0)", "least_direct_gap_eV": 0.95, "least_direct_gap_at": "zone-boundary point k = (0.5, 0, −0.5)", "band_gap_with_spin_orbit_eV": null}, "ground_state": {"method": "r²SCAN+rVV10", "program": "dft", "energy_above_hull_meV_per_atom": 33, "band_gap_eV": 0.17, "band_gap_with_spin_orbit_eV": 0.28, "magnetic_order": "ferromagnetic", "kind_of_order_is_decided_in_this_method": false}, "notes_on_the_results": {"notes": ["Both edges belong to the majority spin.", "The remaining notes are on the crystal's structure and ground state.", "The crystal's relaxation moved far from the starting structure.", "The ground state's moments on plutonium are the spins alone, without the orbital moments that spin–orbit coupling brings. The real moments on plutonium, and their order, may be quite different, or they may vanish.", "The magnetic order is undecided, since the lowest states are too close to rank with confidence."]}, "run_times": {"this_property": ["HSE06 single point with band energies, 3 runs (12 atoms, 18 k-points, bands at 7 k-points, spin-polarised): 10 to 18 min each on 16 vCPUs (Intel Xeon), summing to 41 min.", "PBEsol+U single point, 2 runs (12 atoms, 12 k-points, spin-polarised): 30 to 74 s each on 4 vCPUs (Intel Xeon).", "PBEsol+U single point (12 atoms, 12 k-points, spin-polarised): 40 s on 16 vCPUs (Intel Xeon).", "PBEsol+U search for the lowest filling of the orbitals (12 atoms, 12 k-points, spin-polarised, light settings): 1.8 min on 4 vCPUs (Intel Xeon).", "Together these used 11 vCPU-hours."]}}